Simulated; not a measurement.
{"formula": "In2AmTe4", "space_group": "Cccm", "property": "magnetic ground state among collinear orders", "method": {"name": "r²SCAN+rVV10", "program": "dft", "known_error": "On compounds of Ce, Yb and the actinides in our tests, it told rightly whether a magnet has a net moment or is an antiferromagnet in 29 of 41, and gave moments to 30 of 43 that have no magnetic order."}, "notes": ["The moments are spins alone, and a site's is that within a sphere whose radius is about 0.4 of its atom's shortest bond.", "The values with spin–orbit coupling rest on a further run, with no atom moved and the spins started along c. All the others leave it out.", "Nearly all the compounds of Am from which the hull is built are copies of like elements' compounds, so a missing competing phase is likelier than usual.", "A partly filled 5f shell has several states in r²SCAN, and a calculation can end in one that is up to 0.1 eV per atom above the lowest, with another gap and another ranking of the magnetic orders. In our tests, r²SCAN's volumes for metals with moments on americium ran from 4 to 15% too large. In our tests against measurement, r²SCAN bound trivalent americium too weakly, by about 0.8 eV for each Am atom, and tetravalent by 0.4. So it can make americium divalent where it really isn't.", "The moments on americium are the spins alone, without the orbital moment. In trivalent americium, the usual kind, the orbital moment cancels the spin, so americium may really have no moment.", "DFT can miss strong correlation in the 5f bands of americium, so the real states at the Fermi level may be quite different.", "r²SCAN+rVV10 can give a metal moments that are too large, or that the real one lacks, and can choose the wrong order."], "caution": "Some of these results are doubtful; see the notes after them.", "structure": {"cell": {"a": 7.196, "b": 11.474, "c": 11.605}, "sites": [["In", "8l", 0.0032, 0.2683, 0], ["Am", "4a", 0, 0, 0.25], ["Te", "8k", 0.25, 0.25, 0.1881], ["Te", "8l", 0.2235, 0.9368, 0]], "relaxed_in": "r²SCAN+rVV10", "starting_structure": "a guess, made by putting other elements into another crystal's structure, with its cell estimated from like compounds, by learned potentials and a fit to DFT's volumes"}, "values": {"magnetic_order": "antiferromagnetic", "kind_of_order_is_decided_in_this_method": false, "net_moment_μB_per_formula_unit": 0.0, "site_moments_μB": {"Am": [6.73, -6.73]}, "with_spin_orbit": {"sizes_of_spin_moments_μB": {"Am": 6.51}}, "without_it_on_the_same_k_points": {"sizes_of_spin_moments_μB": {"Am": 6.73}}, "list_of_orders": [{"order": "the ground state's order (spins opposed in half of the Am–Am pairs at 5.80 Å and all at 6.77 Å)", "energy_meV_per_magnetic_atom": -1.7}, {"order": "spins opposed in all of the Am–Am pairs at 5.80 Å and all at 6.77 Å", "energy_meV_per_magnetic_atom": -1.6}, {"order": "spins opposed in none of the Am–Am pairs at 5.80 Å and all at 6.77 Å", "energy_meV_per_magnetic_atom": -1.6}, {"order": "spins opposed in none of the Am–Am pairs at 5.80 Å and half at 6.77 Å", "energy_meV_per_magnetic_atom": -1.5}, {"order": "parallel spins", "energy_meV_per_magnetic_atom": 0}]}, "ground_state": {"method": "r²SCAN+rVV10", "program": "dft", "energy_above_hull_meV_per_atom": 19}, "notes_on_the_results": {"notes": ["By their coarse meshes of k-points, the list's energies can be several meV off.", "The magnetic order is undecided, since the lowest states are too close to rank with confidence. One of them has a net moment of 7.0 μB per formula unit, and the values are for another. Spins are opposed in half of the Am–Am pairs at 5.80 Å and in all at 6.77 Å. The pairs that Te bridges at over 140° are Am–Te–Am at 6.77 Å (156°), all opposed.", "This is the lowest state found from nine collinear starts. The list's distances and energies, per Am, are from rougher runs with fewer k-points, on the structure relaxed from parallel spins. With the full k-points, and relaxed only where that promised a gain, this state lies 2.2 meV per Am below parallel spins. Relaxing this order promised next to no gain, so its structure is the one to which the parallel start relaxed. The list leaves out further states, from −1.2 up.", "The ground state's bands, in r²SCAN+rVV10, touch or overlap only slightly, and that functional can close a real gap.", "Spin–orbit coupling takes the ground state's density of states at the Fermi level from 0.08 to 0.75 per eV per atom. So large a change may come from a sharp peak, and is then unreliable."]}}